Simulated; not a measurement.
{"film": "amorphous InGaZnO₄ (cooled at 3 K/ps)", "defect": "an oxygen vacancy", "series": "Oxygen vacancies in amorphous InGaZnO₄ (cooled at 3 K/ps), from site to site", "method": "Plane-wave PAW DFT in our DFT code, at the one k-point (¼, ¼, ¼) and at the film's own fixed lattice. r²SCAN found the structures, with the middle of a smooth cutoff at 330 eV in the searches and then at 540 eV. HSE06, DD-PBE0 and HISS are single points at those structures, at 510 eV. DD-PBE0 has 1/ε∞ = 0.275 of exact exchange, by the film's calculated ε∞, and HISS is a double range-separated hybrid. An even number of electrons was relaxed without spin, and then tested for a lower magnetic state in r²SCAN, but in the hybrids only at saddles with a narrow gap. \"HSE06, relaxed\" is no single point, but has each structure converged again in HSE06. At each charge DFT relaxed starting structures about the site, and for a full shell that stayed there a learned potential proposed more. The lowest form at the site was taken, which needn't be the lowest in the cell. Where hops were searched, it then settled, step by step, into any lower minimum that it reaches with its electrons kept, either over less than 0.2 eV or, if that minimum is no hop away, by a way no higher than its lowest hop. Values are for the settled form unless they say otherwise. A vacancy lies at that O site of the perfect film which is left over when all O are matched to those by the least movement, so it can move while trapped electrons stay on some of the same metals. An ionised one often settles at another site, and its main level then includes that move. Annealing, which wasn't done, would let an ionised one find lower sites and the glass close up further about it, and so raise its levels. A formation energy has the Fermi level at the conduction edge, counts O from ½O₂ and H from ½H₂ at rest, and has Kumagai and Oba's correction for a charge's images. A level (q/q′) is the Fermi level at which those charges tie. Levels are counted from the same method's conduction edge in the perfect cell, with its atoms at rest, so a negative one is in the gap and a positive one in the band. That edge is at Γ, from a 2×2×2 mesh. Electrons that spread over more than a quarter of the atoms are the band's, and give no value. Atoms' shares and charges, lengths and harmonic wavenumbers are r²SCAN's. A free energy adds the ideal gas and three modes for each atom that comes or goes, and no other change in the film's vibrations or edges. To see whether the glass itself had relaxed, each full shell's form was undone, with any missing O put back in the best of up to 25 holes. A form one hop away wasn't, and may include such a gain. It's the end of one of the lowest few hops, and others may end lower. In, Ga and Zn count as bonded to O within 2.65, 2.35 and 2.5 Å, and to H within 2.45, 2.2 and 2.25. A bond to O is broken or made if it passes that by 0.15 Å on both sides. Coordinates are in Å from the O, the vacant site, the H or the middle of two H.", "film's_making": "The film is modelled by 8 cubic, periodic and stoichiometric cells of 168 atoms, with no surface and no hydrogen of their own. A learned potential cooled each from a melt, at 3 K/ps from 1,900 to 700 K, at no pressure. r²SCAN relaxed the cells to zero pressure, though a cube keeps a shear stress of about 1 GPa, and aged them: it put a vacancy (neutral, and +2) or a proton at each O, or a hydride beside each metal atom, relaxed, undid that and relaxed again, and kept any form that was over 0.04 eV lower with no O–O or metal–metal bond. A wider search can still find lower ones. A sputtered or ALD film isn't made so, and its structure may differ.", "known_errors": "At 34 sites r²SCAN's search was repeated with twice the effort and another seed. Of their 60 forms, 49 kept their energy within 0.05 eV. Seven came out lower, by up to 0.4 eV (about 30% of r²SCAN's gap), and four higher, by up to 0.75. Forms in five compositions were relaxed again in cells eight times as large, in r²SCAN at the lower cutoff and with no new search. Some bare vacancies then gave their electrons to the band, and fell by 0.4 to 1.5 eV (30% of r²SCAN's gap or more), so the small cell can hold forms that a film wouldn't. They were all three neutral ones whose filled level lay within 0.3 eV of the conduction edge, three of 13 from there to 0.7, and seven of nine at +1 within 0.6, but none of 13 deeper forms. With electrons kept at the defect, 39 levels moved by 0.05 eV (root mean square; 4% of that gap), and 81 formation energies by 0.06, but 20 others, in which more than five atoms move over 0.5 Å, by 0.18 (15%). At the same structures, 16 r²SCAN levels differed in VASP by 0.04 eV, and 40 formation energies by 0.07 (root mean squares; 3 and 5% of the gap). From each method's conduction edge, 29 levels lay on average 0.57 eV higher in r²SCAN than in the RPA with G₀W₀'s edge, and 0.40 higher in HSE06 (19 and 14% of G₀W₀'s gap). DD-PBE0's and HISS's differed from the RPA's by 2 and 5% of it (root mean squares), though their gaps are 17% wider. Where the ionised vacancy barely stays at its site, how far it settles depends on the search. ", "lab_check": "We found no measured thermodynamic level or formation energy of this defect in an amorphous film, so those and their trends with composition are unchecked. In crystalline ZnO, each method makes the vacancy deep, with no stable +1 charge, as is observed. Its filled level's depth there was 32% (1.0 eV) less than its absorption peak's energy in HSE06, which misses our bar of 0.8 eV, and 9 to 11% less in DD-PBE0 and HISS. With no bar set, 53 neutral vacancies' filled levels in amorphous InGaZnO₄ were compared with the mean optical depths of states in two sorts of transistor, which were put down to vacancies only by comparison with DFT. On average HSE06's were 17 and 31% too shallow, DD-PBE0's 36 and 13% too deep, and HISS's within 15%. HSE06's gap of amorphous InGaZnO₄ is 21% under measured ones, and DD-PBE0's and HISS's are 8 to 9% over.", "cell": {"atoms": "In24 Ga24 Zn24 O96", "side_Å": 12.88, "film's_density_g/cm³": 5.88}, "site": "cell 5, site 73 (In2GaZn), an O that was chosen at random, apart from its cell's others", "that_O_in_the_perfect_film": {"its_metals_(and_how_many_O_each_has)": "Ga at 1.93 Å (5 O), Zn at 1.97 Å (5 O), In at 2.22 Å (5 O), In at 2.24 Å (6 O)", "Bader_charge_e": -1.29, "electron's_potential_energy_over_the_mean_at_O_eV": 0.13, "atoms_within_3.5_Å_xyz": "O 0.00 0.00 0.00; Ga -0.77 -1.65 0.63; Zn 1.89 -0.01 0.58; In -1.36 1.27 1.22; In -0.15 -0.56 -2.16; O -2.49 -0.41 0.51; O 0.81 -1.64 1.90; O -0.78 -2.39 -1.07; O 0.36 2.12 1.97; O 2.28 1.83 -0.09; O -1.95 0.57 -2.20; O 2.72 -1.70 0.07; O 1.03 1.00 -2.88; Zn 0.80 3.24 0.38; Ga -3.24 -0.18 -1.18"}, "cell's_gap_eV": {"r²SCAN": 1.35, "HSE06": 2.49, "DD-PBE0": 3.43, "HISS": 3.4, "HSE06, relaxed": 2.57}, "calculated_static_permittivity_in_the_correction": 12.8, "charges": [{"charge": "+2", "starting_structures": "25, of which 1 went to another place or bonding", "has_settled_at_another_O_site": {"its_metals_(and_how_many_O_each_has)": "Ga at 1.91 Å (5 O), In at 2.09 Å (6 O), Zn at 2.09 Å (5 O), In at 2.29 Å (6 O)", "Bader_charge_e": -1.31, "electron's_potential_energy_over_the_mean_at_O_eV": 0.5}, "from_the_chosen_site_Å": 3.22, "film's_change": {"furthest_move": "O by 1.84 Å", "move_over_0.5_Å": "6 O, 3 Zn, 1 Ga and 3 In", "bonds_broken": "5 In–O, 2 Ga–O and 7 Zn–O", "bonds_made": "3 In–O, 1 Ga–O and 3 Zn–O"}, "atoms_within_3.5_Å_xyz": "O 1.38 0.31 -1.00; Zn 1.45 0.07 0.96; O -0.26 -0.49 1.76; Ga 0.00 1.51 -1.38; In -1.38 -1.67 0.59; O -1.79 1.21 -1.08; O 0.49 -2.64 -0.22; O 0.53 2.75 -0.16; In 1.44 -1.71 -1.84; Zn -0.38 1.43 2.60; Zn -2.63 1.45 0.71; O -3.07 -0.41 0.66; O -0.03 -1.02 -3.05; O 1.48 0.93 2.72; O 3.17 -0.80 0.64", "formation_energy_eV": {"r²SCAN": 2.5, "HSE06": 2.57, "DD-PBE0": 3.37, "HISS": 3.33, "HSE06, relaxed": 2.64}, "of_which_the_images'_correction_in_r²SCAN_eV": 0.31, "formation_energy_at_the_chosen_site,_before_it_settles_eV": {"r²SCAN": 2.77, "HSE06": 2.99, "DD-PBE0": 3.84, "HISS": 4.06, "HSE06, relaxed": 3.05}}, {"charge": "+1", "starting_structures": "1, of which 1 gave electrons to the conduction band", "no_form": "r²SCAN found none here, and the hybrids weren't tried."}, {"charge": "0", "starting_structures": "55, of which 47 gave electrons to the conduction band and 8 went to another place or bonding", "no_form": "r²SCAN found none here, and the hybrids weren't tried."}], "level_(+2/0)_from_the_conduction_edge_eV": "None was found: in r²SCAN no starting structure held further electrons at the defect while that stayed at its site, so there it's a shallow donor.", "notes": ["At charge +2, it settled further once its search was pooled with another in this cell.", "At charge +2, the film doesn't go back once the defect is undone, but in r²SCAN stays 0.43 eV over where it began."], "note_on_the_runs": "A run of rough relaxations has up to four, with the time of all and the steps of the longest.", "run_times": ["rough r²SCAN relaxations of a search, in our DFT code, 22 runs (167 to 168 atoms): 42 to 615 s each on 8 vCPUs (AMD EPYC, Intel Xeon).", "relaxations with a learned potential, and not DFT (167 atoms): 7 s on one shared H100.", "rough r²SCAN relaxations of a search, in our DFT code, 16 runs (167 to 168 atoms): 147 to 1,190 s each on 4 vCPUs (AMD EPYC, AMD EPYC 9755, Intel Xeon).", "r²SCAN relaxation and single point, in our DFT code, 4 runs (167 to 168 atoms): 161 to 249 s each on 8 vCPUs (AMD EPYC, AMD EPYC 9755).", "single points in HSE06, DD-PBE0, HISS, with the search for lower states, in our DFT code (167 atoms): 47 s on one H100.", "HSE06 relaxation and single point, in our DFT code (167 atoms): 29 s on one H100.", "single points in HSE06, DD-PBE0, HISS, with the search for lower states, in our DFT code, 2 runs (167 to 168 atoms): 40 to 43 s each on one H200.", "HSE06 relaxation and single point, in our DFT code, 2 runs (167 to 168 atoms): 23 to 27 s each on one H200.", "the molecule O₂ in each method, in our DFT code (2 atoms): 256 s on 8 vCPUs (AMD EPYC).", "r²SCAN force constants by finite differences, in our DFT code (168 atoms): 225 s on 8 vCPUs (AMD EPYC).", "single points in r²SCAN, HSE06, DD-PBE0, HISS, with the search for lower states, in our DFT code (168 atoms): 118 s on one H200.", "single points in HSE06, with the search for lower states, in our DFT code (168 atoms): 39 s on one H200."]}